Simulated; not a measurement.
{"formula": "BaSi(PO4)2", "space_group": "C2/m", "property": "point defect", "of": {"defect": "interstitial O"}, "method": {"name": "DD-RSH-CAM supercell at one k-point, with the atoms held where r²SCAN left them after a search in PBEsol, and corrected for its size", "program": "VASP 6.6.1, with our DFT code for the band gap and the permittivities, and pydefect 0.10.1 for the correction", "known_error": "This sort of defect wasn't checked systematically, but donors' levels deeper than 0.1 eV were 0.4 eV from measured ones on average, and anion vacancies' 0.2 eV."}, "notes": ["Charges from +2 to −2 were calculated, in a supercell of 96 atoms whose images lie 10.5 Å apart. There, at one mean-value k-point, away from Γ, VASP relaxed 18 defect structures with PBEsol, and then, with r²SCAN, the best at each charge that the defect held. A relaxation stops, often at its first step in the second functional, once it is predicted to gain under 4 meV more in the first or 8 meV in the second, and that gain is counted. One that runs out of steps may have up to 50 meV left. The size correction (after Kumagai and Oba) uses a static permittivity of 7.1 to 9.3 by axis.", "Each charge's spin was chosen at a k-point that splits degenerate levels, and in PBEsol unless another came close there, so a higher one may be the true one. Only its likeliest places were calculated, so a lower one may have been missed. Only the nearest neighbours are listed, so longer bonds may be left out.", "In our tests on nine oxides of Zn, Cd or main-group metals, DD-RSH-CAM's gap was always wider than the measured one, by 0.7 eV on average. So this gap may be too wide, and levels may lie nearer one edge or both than is given.", "The remaining notes are on the crystal's structure and ground state.", "The gap in r²SCAN is typically 20 to 30% too narrow, by our tests."], "caution": "Some of these results are doubtful; see the notes after them.", "values": {"host_band_gap_eV": 9.9, "stable_charges": [1, 0, -2], "transition_levels": [{"charges": "+1/0", "above_valence_band_eV": 3.03, "below_conduction_band_eV": 6.87}, {"charges": "0/-2", "above_valence_band_eV": 5.13, "below_conduction_band_eV": 4.77}]}, "structure": {"cell": {"a": 7.902, "b": 4.974, "c": 7.658, "beta": 94.73}, "sites": [["Ba", "2a", 0, 0, 0], ["Si", "2c", 0, 0, 0.5], ["P", "4i", 0.3658, 0, 0.6909], ["O", "4i", 0.2171, 0, 0.5524], ["O", "4i", 0.3203, 0, 0.8793], ["O", "8j", 0.0233, 0.2478, 0.3348]], "relaxed_in": "r²SCAN", "starting_structure": "a calculated one from the Open Quantum Materials Database"}, "ground_state": {"method": "r²SCAN", "program": "our DFT code", "energy_above_hull_meV_per_atom": 0, "magnetic_order": "none"}, "notes_on_the_results": {"notes": ["VASP then ran DD-RSH-CAM on five of the defect's structures and on the perfect cell, with the atoms held. Those are the states that were stable in r²SCAN or might become so, and the hybrid hasn't tested any other charge. The valence-band top is the perfect cell's highest level, moved by r²SCAN's step from its k-point to the true top, and the gap of 9.9 eV is DD-RSH-CAM's by our DFT code. DD-RSH-CAM's share of exact exchange falls from 100% at short range to 37% at long range, which is the inverse of the crystal's electronic permittivity, and is half way between at 0.3 Å.", "As the Fermi level rises through the gap, the defect's charge goes from +1 to 0, then −2. (+1/0) lies 3.03 eV above the valence-band top and 6.87 eV below the conduction-band bottom. (0/−2) lies 5.13 eV above the valence-band top and 4.77 eV below the conduction-band bottom. It takes more than one electron at once (negative U), and there the charge −1 lies 0.12 eV higher.", "Counting from the valence-band top, the study from r²SCAN's energies, in HSE06's gap of 7.4 eV, has (+1/0) at 1.29 eV; (0/−2) at 3.34 eV. That puts (+1/0) 6.11 eV and (0/−2) 4.05 eV below HSE06's conduction-band bottom.", "At a charge of −2, it has 1 P at 1.51 Å, and one P atom has moved 1.0 Å towards it. At a charge of 0, it has 1 O at 1.52 Å. At a charge of +1, with one unpaired electron and 75% of the atoms' spin on one O, it has 1 O at 1.35 Å.", "At a charge of +1, DD-RSH-CAM leaves a force of 2.5 eV/Å, net of any in the perfect cell, on an atom, so that state might gain up to some tenths of an eV by relaxing."]}, "run_times": {"this_property": ["Our DFT code, r²SCAN DFPT permittivity and Born charges with their ground state (12 atoms, 64 k-points, further k-points of its own for the field's response): 9 s on 16 vCPUs (AMD EPYC).", "Our DFT code, RPA@r²SCAN dielectric matrix at one q-point with its ground state (12 atoms, 3 k-points, 1,346 empty bands, 150 eV screening cutoff): 17 s on 16 vCPUs (AMD EPYC).", "Our DFT code, DD-RSH-CAM single point (12 atoms, 36 k-points): 27 s on 16 vCPUs (AMD EPYC).", "Our DFT code, DD-RSH-CAM's screened stand-in single point with band energies (12 atoms, 36 k-points, bands at 2 k-points): 41 s on 16 vCPUs (AMD EPYC).", "Our DFT code, r²SCAN single point (12 atoms, 64 k-points): 7 s on 4 vCPUs (AMD EPYC).", "Our DFT code, HSE06 single point with band energies (12 atoms, 36 k-points, bands at 2 k-points): 30 s on 16 vCPUs (AMD EPYC).", "Our DFT code, r²SCAN single point with band energies (12 atoms, 147 k-points, bands at 4 k-points): 12 s on 4 vCPUs (AMD EPYC).", "Our DFT code, r²SCAN DFPT Γ-point phonons, permittivity and Born charges with their ground state (12 atoms, 64 k-points, further k-points of its own for the field's response): 18 s on 16 vCPUs (AMD EPYC).", "pydefect, finite-size charge corrections, 19 runs: 2 to 3 s each on 4 vCPUs (AMD EPYC), summing to 42 s.", "Its runs, timed or not, include those on the perfect crystal, and the semilocal search for the defect's structures."]}}